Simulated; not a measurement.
{"formula": "TaIBr3", "space_group": "Immm", "property": "orbital make-up of the electronic states", "method": {"name": "r²SCAN+rVV10, with Löwdin's projections of the states", "program": "our DFT code", "known_error": "In our tests on 61 crystals, our DFT code and VASP agreed within 0.05 eV on a centre and 1 point on a share nine times in ten, but another choice of orbitals often changes a share by 10 to 60% of itself, and typically moves a centre by 0.1 eV, or by 0.3 for an early metal's d and 0.7 for a metal's p."}, "notes": ["Our DFT code projects the states on free atoms' orbitals, made orthogonal by Löwdin's method, and our own script averages over energy, so counts and shares are approximate.", "A shell's centre is the mean energy of the middle 80% of its filled states, over all its element's atoms, and its marks are the means around their 10% and 90% points. Its count includes its share of the bonds, so a formally empty shell has one too.", "Energies are from the valence-band top, and states are counted down to −17 eV. A shell may have gaps between its marks, so its centre is a mean and needn't be a level. Weight in a distant band can pull a mark far out, and the centre too.", "The shares of the highest filled and the lowest empty state are means over any states that are degenerate with them. Those within 0.3 eV can differ, since a flatter band nearby can outweigh that state.", "The rest of the states lies in shells that aren't named, such as most elements' outer s, or in no orbital, as between the atoms. Most metals' empty p shells aren't projected on, so their neighbours' counts and shares take in part of that weight.", "These states are calculated without spin–orbit coupling, which would split Br 4p, I 5p and Ta 5d.", "The remaining notes are on the crystal's structure and ground state.", "The gap of a halide in r²SCAN+rVV10 is typically 25 to 35% too narrow, by our tests."], "values": {"filled_shells": {"Ta 5d": {"electrons_per_atom": 3.7, "centre_eV": null, "lower_mark_eV": null, "upper_mark_eV": -0.1}, "I 5p": {"electrons_per_atom": 5.2, "centre_eV": -1.97, "lower_mark_eV": -4.1, "upper_mark_eV": -0.5}, "Br 4p": {"electrons_per_atom": 5.2, "centre_eV": -2.93, "lower_mark_eV": -4.7, "upper_mark_eV": -1.2}}, "shares_within_0.3_eV_of_the_valence_band_top_percent": {"Ta 5d": 73, "Br 4p": 12, "I 5p": 11, "the rest": 4}, "shares_within_0.3_eV_of_the_conduction_band_bottom_percent": {"Ta 5d": 67, "Br 4p": 27, "I 5p": 3, "the rest": 3}, "shares_of_the_highest_filled_state_percent": {"Ta 5d": 68, "I 5p": 19, "Br 4p": 9, "the rest": 4}, "shares_of_the_lowest_empty_state_percent": {"Ta 5d": 68, "Br 4p": 25, "I 5p": 2, "the rest": 4}}, "structure": {"cell": {"a": 7.353, "b": 8.528, "c": 9.863}, "sites": [["Ta", "4e", 0.293, 0, 0], ["I", "4i", 0, 0, 0.1967], ["Br", "4j", 0.5, 0, 0.2099], ["Br", "8n", 0.2586, 0.2872, 0]], "relaxed_in": "r²SCAN+rVV10", "starting_structure": "a calculated one, made by putting other elements into a structure from the Materials Project or the Crystallography Open Database and relaxing it with the learned potential PET-OMat"}, "ground_state": {"method": "r²SCAN+rVV10", "program": "our DFT code", "energy_above_hull_meV_per_atom": 7, "magnetic_order": "none"}, "notes_on_the_results": {"notes": ["Part of Ta 5d lies far down, among the s bands, which pull its lower mark down to −8.6 eV, and can pull its centre too, which comes out at −2.96 eV, so neither is given as a value."]}, "run_times": {"this_property": ["Our DFT code, r²SCAN+rVV10 single point with density of states (10 atoms, 5×5×5 k-mesh, 10×10×10 k-mesh for the density of states): 41 s on 16 vCPUs (Intel Xeon)."]}}